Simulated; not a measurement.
{"conductor": "AuAl2 (fluorite)", "space_group": "Fm-3m (225)", "shape": "a free-standing wire along [110]", "atoms_in_the_bare_cut's_repeat": "Al4Au2", "nominal_diameter_nm_at_r²SCAN's_lattice": 0.57, "series": ["The wires of AuAl2 (fluorite) along [110]"], "about": "The ballistic conductance counts the channels that are open along the current, with the atoms at rest. It's the most that this perfect periodic structure could pass, with ideal contacts, and isn't a resistivity: a real line conducts far less once it's longer than a mean free path, and roughness can scatter its surface's states most.", "method": "Plane-wave PAW DFT in VASP, in r²SCAN, PBEsol, RPBE and PBEsol+SOC, at 450 eV, with the datasets Al and Au, about 11 Å of vacuum and no dipole correction. The structure is r²SCAN's, and in PBEsol and RPBE it's scaled evenly to that method's own bulk volume, without being relaxed again. PBEsol+SOC adds spin–orbit coupling to PBEsol's converged potential, without further self-consistency. The self-consistent run, which gives the work function, has a Gaussian smearing of 0.06 eV, and k-points that span 60 Å or more. In its fixed potential we took the bands and their slopes at 65 k-points in r²SCAN, on a mesh that is 6 times as fine near the Fermi level. Our own script then continued each level linearly across its cell of that mesh, found the chemical potential at 300 K, and averaged the number of open channels over the electrons' energies. The bulk's values are calculated likewise, along the same direction. The nominal diameter and cross-section are those of a cylinder that holds the conductor's atoms at the bulk's mean volume for an atom. The excess energy is at 0 K, over as much of the bulk crystal as its atoms make. 1 fΩ m² is 10⁻¹⁵ Ω m², and one quantum is 77.5 µS.", "structure_found_by": "Of the round cuts of about this diameter through the crystal, we took the one that breaks the fewest bonds for its girth and keeps near the formula, by a count of bonds and not by DFT. It keeps r²SCAN's bulk lattice along its axis, in the shortest repeat. PBEsol relaxed all its atoms, both as cut and from a shaken start with no symmetry. The shaken one ended no lower, to within 4 meV, so r²SCAN then relaxed the other. Longer repeats and other packings weren't searched, so it needn't be the lowest form, and a real wire might reconstruct or break up. r²SCAN's relaxation has 0.1 eV of smearing, and k-points that span 80 Å or more. With those it also tried a start with parallel moments and one with mixed signs. No moment of 0.1 μB stayed that lowers the cell by 3 meV. r²SCAN's final run at that structure had no spin and a conductance along [110] of 0.358 per fΩ m². Another start ended 3 meV lower, with a largest moment of 0.04 μB and a conductance along [110] of 0.14 per fΩ m². On k-points that span 150 Å, a new start gained 4.1 meV at best. We then relaxed it once more, from that other start, with those k-points and the final run's smearing, and with each stage taking the last one's density. It then lay 6 meV below the first of those two states. The results are all at this last structure, where the other methods have no spin, unless a start from r²SCAN's moments, scaled up, ended over 3 meV lower, and a gain of under 30 meV held on denser k-points (PBEsol+SOC had no such start). Another magnetic order may be lower still.", "tests": "Our sums gave free electrons' exact conductance within 1% in one, two and three dimensions, but they can miscount at a node or a small gap, usually upwards, unless the mesh there is very fine. Several metals' bulk conductances are within about 1% of those that a second code, our DFT code, gave by another method, and CoSi's and CuAl2's within 3%. A finer mesh moved most tested bulks' by at most about 1%. In six wires, of Cu, Ru, Mo, NiAl, CoSi and NbAs, a cutoff of 600 eV, 5 Å more vacuum or denser k-points in the self-consistent run moved r²SCAN's conductance by at most 1.3%, its excess energy by 0.2% and its work function by 0.09 eV (2%). Two other settings matter more. ", "lab_check": "The conductance hasn't been checked against measurements. The work functions missed our check, on 24 clean faces of ten elements, in films of 1.5 nm or more, against Derry, Kern and Worth's recommended values (as arXiv:1902.07811 quotes them). On average r²SCAN's were 0.28 eV (5.9%) off, PBEsol's 0.20 eV (4.2%) and RPBE's 0.41 eV (8.7%), mostly too low, where our mark was 5%. Their changes between faces were 38 to 43% off, against a mark of 35%, though about 89% had the right sign.", "doubts": ["Some of these results are doubtful; see the notes after them."], "results": {"r²SCAN": {"ballistic_conductance_along": {"[110]": {"in_quanta_of_2e2_over_h": 0.156, "per_area_of_the_cross_section_per_fOhm_m2": 0.0473, "the_bulk's_per_fOhm_m2": 0.712, "over_the_bulk's": 0.0665, "quanta_with_the_chemical_potential_shifted_by_eV": {"-0.2": 2.57, "-0.1": 0.727, "+0.1": 1.31, "+0.2": 2.25}, "conductivity_over_the_bulk's_if_all_states_had_one_lifetime": 0.0176}}, "gap_eV": 0.12, "density_of_states_at_the_chemical_potential_per_eV_and_atom_of_the_conductor": 0.0716, "the_bulk's_density_of_states": 0.292, "work_function_eV": 4.47, "excess_energy_eV_per_atom": 1.157, "excess_energy_per_nominal_surface_J_m2": 1.46, "moments_in_the_atoms'_spheres_muB": {"least": -0.03, "most": 0.04, "sum": 0.0}}, "PBEsol": {"lengths_scaled_by": 0.9993, "ballistic_conductance_along": {"[110]": {"in_quanta_of_2e2_over_h": 1.22, "per_area_of_the_cross_section_per_fOhm_m2": 0.37, "the_bulk's_per_fOhm_m2": 0.717, "over_the_bulk's": 0.516, "quanta_with_the_chemical_potential_shifted_by_eV": {"-0.2": 2.39, "-0.1": 1.09, "+0.1": 2.9, "+0.2": 3.02}, "conductivity_over_the_bulk's_if_all_states_had_one_lifetime": 0.223}}, "density_of_states_at_the_chemical_potential_per_eV_and_atom_of_the_conductor": 0.364, "the_bulk's_density_of_states": 0.302, "work_function_eV": 4.41, "excess_energy_eV_per_atom": 1.164, "excess_energy_per_nominal_surface_J_m2": 1.47}, "RPBE": {"lengths_scaled_by": 1.015, "ballistic_conductance_along": {"[110]": {"in_quanta_of_2e2_over_h": 0.665, "per_area_of_the_cross_section_per_fOhm_m2": 0.196, "the_bulk's_per_fOhm_m2": 0.698, "over_the_bulk's": 0.281, "quanta_with_the_chemical_potential_shifted_by_eV": {"-0.2": 2.71, "-0.1": 1.19, "+0.1": 2.43, "+0.2": 3.0}, "conductivity_over_the_bulk's_if_all_states_had_one_lifetime": 0.107}}, "gap_eV": 0.07, "density_of_states_at_the_chemical_potential_per_eV_and_atom_of_the_conductor": 0.231, "the_bulk's_density_of_states": 0.309, "work_function_eV": 4.28, "excess_energy_eV_per_atom": 0.882, "excess_energy_per_nominal_surface_J_m2": 1.08}, "PBEsol+SOC": {"lengths_scaled_by": 0.9993, "ballistic_conductance_along": {"[110]": {"in_quanta_of_2e2_over_h": 1.84, "per_area_of_the_cross_section_per_fOhm_m2": 0.561, "the_bulk's_per_fOhm_m2": 0.666, "over_the_bulk's": 0.843, "quanta_with_the_chemical_potential_shifted_by_eV": {"-0.2": 2.76, "-0.1": 1.93, "+0.1": 1.98, "+0.2": 2.66}, "conductivity_over_the_bulk's_if_all_states_had_one_lifetime": 0.419}}, "density_of_states_at_the_chemical_potential_per_eV_and_atom_of_the_conductor": 0.456, "the_bulk's_density_of_states": 0.302}}, "agreement_on_the_conductance_per_area": {"[110]": {"range_across_methods_as_percent_of_their_mean": 175, "it_is": "below the bulk's in every method"}}, "inside_the_wire": {"about": "In r²SCAN.", "a_bond_joins_atoms_of_the_ideal_cut_within_A": 3.12, "percent_of_the_bulk's_bonds_lost": 46, "mean_change_in_a_bond's_length_percent": 1.6, "widest_distance_across_between_nuclei_A": 4.1, "percent_of_atoms_that_lost_a_bond": 100}, "structure_in_r²SCAN": {"repeat_A": [[4.2457, 0.0, 0.0]], "currents'_directions": {"[110]": [1.0, 0.0, 0.0]}, "atoms_A": [["Au", 0.0, 4.691, 5.947], ["Al", 2.122, 6.007, 6.226], ["Al", 0.0, 3.676, 8.632], ["Al", 2.122, 3.278, 6.587], ["Al", 0.0, 1.895, 6.608], ["Au", 2.123, 5.054, 8.609]]}, "notes_on_the_results": {"doubts": ["An atom moved by 1.5 Å from the ideal cut, so this has partly rebuilt itself, and may no longer have the named faces or the crystal's packing.", "It has moments in r²SCAN, unlike the bulk in these runs. r²SCAN tends to overestimate a metal's moments, so they may be too large or spurious.", "Only r²SCAN's values are of a state with spin, as the other methods' final runs have none, which is part of their spread.", "In r²SCAN two starts ended in different states of the spins, and this is the lowest that we found.", "In r²SCAN and RPBE it has a gap, so only thermal carriers conduct, and their number is very unsure, as these functionals usually underestimate gaps. The work function is then counted from within that gap.", "In PBEsol the conductance changes by over half within 0.1 eV of the chemical potential, so a small error in the levels would move it much."]}, "run_times": ["r²SCAN relaxation of a bulk crystal, in VASP, 2 runs (3 atoms): 28 to 55 s each on 16 vCPUs (AMD EPYC, Intel Xeon).", "r²SCAN bands of a bulk crystal, in VASP (3 atoms): 250 s on 32 vCPUs (AMD EPYC).", "PBEsol relaxation of a bulk crystal, in VASP, 2 runs (3 atoms): 12 to 22 s each on 16 vCPUs (AMD EPYC, Intel Xeon).", "PBEsol bands of a bulk crystal, in VASP (3 atoms): 193 s on 32 vCPUs (AMD EPYC).", "RPBE relaxation of a bulk crystal, in VASP, 2 runs (3 atoms): 10 to 20 s each on 16 vCPUs (Intel Xeon).", "RPBE bands of a bulk crystal, in VASP (3 atoms): 157 s on 32 vCPUs (AMD EPYC).", "PBEsol bands with spin–orbit coupling of a bulk crystal, in VASP (3 atoms): 761 s on 32 vCPUs (Intel Xeon).", "PBEsol relaxation of a wire, in VASP, which ended unfinished, 2 runs (6 atoms): 254 to 313 s each on 16 vCPUs (AMD EPYC, Intel Xeon).", "PBEsol relaxation of a wire, in VASP, 2 runs (6 atoms): 44 to 46 s each on 16 vCPUs (AMD EPYC, Intel Xeon).", "r²SCAN relaxation of a wire, in VASP (6 atoms): 458 s on 16 vCPUs (AMD EPYC).", "r²SCAN single point of a wire, in VASP, 8 runs (6 atoms): 71 to 401 s each on 16 vCPUs (AMD EPYC, Intel Xeon).", "r²SCAN bands of a wire, in VASP, 2 runs (6 atoms): 480 to 1,012 s each on 16 vCPUs (AMD EPYC).", "r²SCAN single point of a bulk crystal, in VASP (3 atoms): 100 s on 16 vCPUs (Intel Xeon).", "PBEsol bands of a wire, in VASP, 2 runs (6 atoms): 204 to 208 s each on 16 vCPUs (AMD EPYC).", "PBEsol single point of a bulk crystal, in VASP (3 atoms): 35 s on 16 vCPUs (AMD EPYC).", "RPBE bands of a wire, in VASP, 2 runs (6 atoms): 232 to 276 s each on 16 vCPUs (AMD EPYC).", "RPBE single point of a bulk crystal, in VASP (3 atoms): 45 s on 16 vCPUs (Intel Xeon).", "PBEsol bands with spin–orbit coupling of a wire, in VASP, 2 runs (6 atoms): 675 to 875 s each on 16 vCPUs (AMD EPYC).", "r²SCAN relaxation and then bands of a wire, in VASP (6 atoms): 1,671 s on 16 vCPUs (AMD EPYC).", "PBEsol single point of a wire, in VASP (6 atoms): 76 s on 16 vCPUs (AMD EPYC).", "RPBE single point of a wire, in VASP (6 atoms): 75 s on 16 vCPUs (AMD EPYC)."]}